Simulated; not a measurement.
{"material": "amorphous Ga₀.₆Al₀.₄O₁.₅ on monolayer MoS₂", "family": "amorphous insulators on monolayer channels", "design": {"channel": "MoS2", "host": "Ga", "guest": "Al", "share": 0.4, "nitrogen": 0}, "what": "one periodic stack of amorphous Ga₀.₆Al₀.₄O₁.₅ and monolayer MoS₂, with two interfaces", "formula": "Al22Ga32Mo12H8O85S24", "method": "A stack is periodic, with one perfect trigonal prismatic sheet of 12 formula units between the two faces of a film of the insulator. The film was melted and quenched alone by the learned potential PET-MAD, with every mass set to 25 u, and four hydrogens on each face, which extra anions balance (two H₂O in an oxide). Restraints kept it within 21 Å, the anions apart, and each hydrogen on an anion near its face. That potential, with D3's dispersion, laid the sheet on the film and set the stack's height. Then r²SCAN+rVV10 relaxed its atoms for up to about eight steps at Γ, and r²SCAN at one other k-point lined up the sheet and the film's middle by the potentials at their atoms. The insulator's edges are medians over 6 cells of the glass alone, which PET-MAD quenched and r²SCAN relaxed. They are from PBE0 with 1/ε∞ of exact exchange, in one snapshot of PET-MAD's zero-point and 300 K vibrations. The sheet is cut from the 2H crystal, as r²SCAN+rVV10 relaxes that. Its edges are the free sheet's in HSE06, each moved as spin–orbit coupling moves r²SCAN's. The code is our DFT code, but for the crystal, the spin–orbit shifts and the glass's ε∞, which are VASP's.", "check_against_measurements": {"summary": "This method failed its check, against 20 barriers for holes by photoemission on MoS₂ and WS₂ of one or more layers. A change of insulator was 1.31 eV off (root mean square), where 0.5 was allowed and predicting no change gives 1.28. The values were 1.0 eV off, and the worst, one each of TiO₂ and ZnO, 2.5 eV. Three changes of channel on silica were 0.95 eV off, against 0.57. Six conduction edges by internal photoemission were from 0.4 eV too low to 1.4 eV too high. These figures are from before hydrogen was tethered to the anions in the melt. The channel's gap, which the barrier for electrons subtracts, is unchecked, as are the density, the permittivity and the bonds.", "properties": {}}, "caveats": ["The barriers rest on the dipoles of the film's faces, which the potential and the assumed amount of hydrogen set, and the standard errors leave that out. The potential feels no long-range field, and nothing keeps a film unpolarised. So a stack's barriers are for the film's middle, between faces whose own can differ by 2 eV. An insulator that is grown on a sheet may meet it quite differently, and its screening of the sheet's gap isn't included.", "A stack has a gap if r²SCAN gives it over 0.3 eV at its one k-point. The others are averaged in, and the mean is unsound if they are the majority.", "By our own rule, a cell is partly crystallised if its cations' strongest Bragg peak is over half a perfect crystal's. Glassy ones have 0.15 to 0.4 of it, and some lie between.", "The hybrid's gaps of these glasses can miss those of real films by about 2 eV either way. Silica's is 9.9 eV against a measured 8.9 (Afanas'ev and Stesmans, 2000).", "The quick quench leaves defects in some films, such as molecules of water, or silicon with under four anions."], "this_stack": {"electron_barrier_ev": 0.642, "hole_barrier_ev": 2.654, "r2scan_gap_at_one_k_point_ev": 2.116}, "mean_of_all_stacks": {"electron_barrier_ev": 0.703, "hole_barrier_ev": 2.592, "percent_with_a_gap": 100.0}, "partly_crystallised": false, "strongest_bragg_peak_of_the_cations": 0.219, "closest_pair_across_without_hydrogen": {"atoms": "S–O", "angstrom": 2.79}, "hydrogens_on_no_anion": 0, "oxygens_with_two_or_more_hydrogens": 1, "quench_ps": 14.7, "structure_from_learned_potential": {"lattice_angstrom": [[11.0, 0.0, 0.0], [-5.5, 9.526, 0.0], [0.0, 0.0, 25.171]], "sites_fractional": [["Mo", 0.16, 0.6698, 0.0642], ["S", 0.8266, 0.3339, 0.0038], ["S", 0.8296, 0.3375, 0.127], ["Mo", 0.3274, 0.0023, 0.0654], ["S", 0.9932, 0.6687, 0.0026], ["S", 0.994, 0.6687, 0.1263], ["Mo", 0.1603, 0.1684, 0.065], ["S", 0.8267, 0.8353, 0.0039], ["S", 0.828, 0.8342, 0.1276], ["Mo", 0.3278, 0.5023, 0.0651], ["S", 0.9924, 0.1668, 0.0034], ["S", 0.9949, 0.1695, 0.1269], ["Mo", 0.4927, 0.8341, 0.0675], ["S", 0.1612, 0.5025, 0.0028], ["S", 0.1619, 0.5058, 0.1252], ["Mo", 0.4945, 0.3354, 0.0649], ["S", 0.1606, 0.0016, 0.0032], ["S", 0.1595, 0.002, 0.1267], ["Mo", 0.6615, 0.6685, 0.0656], ["S", 0.3272, 0.3354, 0.0032], ["S", 0.3271, 0.3353, 0.1268], ["Mo", 0.8272, 0.0007, 0.0665], ["S", 0.4954, 0.6705, 0.0043], ["S", 0.4942, 0.6667, 0.128], ["Mo", 0.6604, 0.1685, 0.0666], ["S", 0.3295, 0.8365, 0.0039], ["S", 0.3245, 0.8347, 0.1277], ["Mo", 0.828, 0.5027, 0.0648], ["S", 0.4951, 0.1683, 0.0037], ["S", 0.4938, 0.1702, 0.1272], ["Mo", 0.9934, 0.8344, 0.0649], ["S", 0.6612, 0.5026, 0.0031], ["S", 0.6614, 0.5017, 0.1268], ["Mo", 0.9948, 0.3356, 0.0648], ["S", 0.6578, 0.9992, 0.0073], ["S", 0.6611, 0.0025, 0.1292], ["O", 0.3585, 0.4049, 0.7129], ["O", 0.9484, 0.7156, 0.8633], ["O", 0.7305, 0.5415, 0.5757], ["O", 0.9118, 0.3393, 0.3947], ["Al", 0.8887, 0.5511, 0.5998], ["Ga", 0.239, 0.9406, 0.4714], ["Ga", 0.6035, 0.7801, 0.4807], ["O", 0.638, 0.4888, 0.6874], ["Ga", 0.1008, 0.8436, 0.8265], ["O", 0.3654, 0.241, 0.8775], ["O", 0.1221, 0.3554, 0.2192], ["Al", 0.9236, 0.0458, 0.5317], ["Al", 0.7752, 0.7216, 0.5688], ["O", 0.3736, 0.5372, 0.2987], ["O", 0.8372, 0.9739, 0.363], ["O", 0.8844, 0.6862, 0.6551], ["Al", 0.7305, 0.685, 0.6835], ["O", 0.9248, 0.606, 0.4805], ["O", 0.0445, 0.1521, 0.7563], ["Ga", 0.1872, 0.425, 0.2842], ["O", 0.163, 0.9176, 0.6531], ["Ga", 0.4903, 0.7507, 0.3035], ["O", 0.1635, 0.4464, 0.6249], ["Ga", 0.9954, 0.3251, 0.4562], ["O", 0.7964, 0.9311, 0.4777], ["O", 0.4505, 0.1912, 0.6533], ["O", 0.5732, 0.9061, 0.7945], ["Ga", 0.1405, 0.9507, 0.3504], ["O", 0.4054, 0.0652, 0.4388], ["O", 0.475, 0.6342, 0.4399], ["Al", 0.7156, 0.2341, 0.3662], ["O", 0.106, 0.2858, 0.8504], ["O", 0.7869, 0.4231, 0.3323], ["O", 0.1309, 0.4921, 0.4829], ["Ga", 0.2078, 0.2187, 0.7165], ["O", 0.0449, 0.8554, 0.7572], ["O", 0.3929, 0.7199, 0.6391], ["O", 0.6906, 0.3915, 0.8305], ["O", 0.711, 0.0394, 0.9051], ["Al", 0.0586, 0.5997, 0.5149], ["Al", 0.3206, 0.0411, 0.6882], ["Al", 0.4455, 0.5578, 0.7529], ["O", 0.0538, 0.6963, 0.5765], ["O", 0.8736, 0.5763, 0.7529], ["Ga", 0.0411, 0.7575, 0.6974], ["O", 0.6335, 0.3031, 0.4146], ["O", 0.5099, 0.8996, 0.2678], ["Ga", 0.055, 0.4585, 0.6823], ["O", 0.0847, 0.432, 0.7564], ["Al", 0.4527, 0.2099, 0.3862], ["Ga", 0.1069, 0.8878, 0.5818], ["O", 0.9506, 0.2564, 0.6744], ["O", 0.3757, 0.0785, 0.2365], ["O", 0.2611, 0.1419, 0.3714], ["Ga", 0.6861, 0.4728, 0.3785], ["Ga", 0.2177, 0.7082, 0.3447], ["Ga", 0.8681, 0.5605, 0.824], ["O", 0.1061, 0.5305, 0.3066], ["O", 0.2545, 0.8855, 0.3242], ["O", 0.0901, 0.2466, 0.3206], ["Al", 0.7721, 0.4539, 0.7054], ["O", 0.212, 0.03, 0.5296], ["O", 0.8756, 0.1936, 0.507], ["Ga", 0.3778, 0.815, 0.543], ["O", 0.0829, 0.0035, 0.8361], ["Ga", 0.0622, 0.2429, 0.6167], ["O", 0.4962, 0.4044, 0.3717], ["Ga", 0.4579, 0.366, 0.659], ["Al", 0.311, 0.5156, 0.4754], ["O", 0.3803, 0.9262, 0.7159], ["O", 0.0947, 0.8969, 0.4233], ["O", 0.0494, 0.6439, 0.3797], ["Al", 0.8304, 0.0473, 0.4237], ["O", 0.9358, 0.8821, 0.5578], ["O", 0.4764, 0.4969, 0.813], ["Ga", 0.569, 0.0704, 0.464], ["O", 0.9186, 0.4387, 0.5543], ["O", 0.811, 0.9309, 0.802], ["Al", 0.6849, 0.8762, 0.7476], ["O", 0.2479, 0.803, 0.8159], ["Al", 0.0079, 0.2722, 0.792], ["Ga", 0.1691, 0.242, 0.3851], ["O", 0.8631, 0.9975, 0.2457], ["Ga", 0.9098, 0.1026, 0.3045], ["O", 0.5172, 0.1218, 0.8132], ["Ga", 0.4297, 0.0029, 0.2888], ["O", 0.1854, 0.1946, 0.6451], ["O", 0.9734, 0.865, 0.3176], ["Ga", 0.7585, 0.1841, 0.676], ["O", 0.3574, 0.633, 0.5388], ["O", 0.6959, 0.2007, 0.6112], ["O", 0.0998, 0.1919, 0.5461], ["O", 0.7888, 0.1777, 0.3075], ["O", 0.3825, 0.7295, 0.3633], ["O", 0.6061, 0.696, 0.729], ["O", 0.6931, 0.995, 0.6945], ["O", 0.625, 0.1914, 0.5194], ["O", 0.262, 0.4234, 0.4073], ["O", 0.7094, 0.2781, 0.7272], ["O", 0.5299, 0.1462, 0.3373], ["O", 0.8501, 0.884, 0.709], ["O", 0.0178, 0.5191, 0.8406], ["O", 0.2866, 0.1207, 0.7418], ["O", 0.446, 0.4843, 0.6089], ["O", 0.3512, 0.6557, 0.7521], ["O", 0.1419, 0.6608, 0.7005], ["O", 0.6381, 0.6635, 0.5219], ["Al", 0.3407, 0.5658, 0.605], ["O", 0.792, 0.6669, 0.3908], ["Ga", 0.1919, 0.6034, 0.797], ["O", 0.7013, 0.7621, 0.6245], ["O", 0.3523, 0.3909, 0.506], ["Al", 0.9716, 0.9664, 0.7704], ["Ga", 0.191, 0.1824, 0.8562], ["Ga", 0.5055, 0.3589, 0.8358], ["Al", 0.9605, 0.4777, 0.3495], ["Ga", 0.4256, 0.9447, 0.7889], ["Ga", 0.9597, 0.7092, 0.424], ["O", 0.8243, 0.2041, 0.8077], ["O", 0.6215, 0.7109, 0.3321], ["Al", 0.6858, 0.243, 0.7959], ["Ga", 0.7299, 0.0183, 0.8372], ["Ga", 0.794, 0.9448, 0.6478], ["Al", 0.8046, 0.8022, 0.3448], ["Al", 0.3296, 0.7508, 0.6957], ["Al", 0.2723, 0.2187, 0.538], ["O", 0.3888, 0.9574, 0.5831], ["Ga", 0.4404, 0.5446, 0.3711], ["O", 0.8724, 0.0742, 0.5968], ["Al", 0.7917, 0.2603, 0.549], ["O", 0.2245, 0.775, 0.4962], ["O", 0.532, 0.8981, 0.4963], ["O", 0.2703, 0.5472, 0.8566], ["O", 0.891, 0.4588, 0.658], ["Ga", 0.5102, 0.1481, 0.5839], ["O", 0.696, 0.0899, 0.4126], ["O", 0.4495, 0.273, 0.5585], ["O", 0.0169, 0.1718, 0.432], ["Ga", 0.5346, 0.4706, 0.5455], ["H", 0.9236, 0.9577, 0.243], ["H", 0.049, 0.3756, 0.2102], ["H", 0.7166, 0.1246, 0.2814], ["H", 0.3068, 0.0053, 0.2143], ["H", 0.2028, 0.44, 0.8601], ["H", 0.0433, 0.5566, 0.8763], ["H", 0.7697, 0.1358, 0.9157], ["H", 0.3613, 0.5532, 0.8499]]}, "structure_after_r2scan": {"lattice_angstrom": [[11.0, 0.0, 0.0], [-5.5, 9.526, 0.0], [0.0, 0.0, 25.171]], "sites_fractional": [["Mo", 0.1187, 0.7182, 0.0605], ["S", 0.7847, 0.384, 0.9989], ["S", 0.7874, 0.386, 0.1231], ["Mo", 0.2866, 0.0523, 0.0608], ["S", 0.9525, 0.7188, 0.9987], ["S", 0.9527, 0.7179, 0.1231], ["Mo", 0.1195, 0.2186, 0.0603], ["S", 0.7868, 0.8837, 0.9998], ["S", 0.7853, 0.8836, 0.1233], ["Mo", 0.2862, 0.5512, 0.0601], ["S", 0.9508, 0.2166, 0.9986], ["S", 0.9524, 0.2175, 0.1223], ["Mo", 0.4522, 0.8845, 0.0616], ["S", 0.1186, 0.5514, 0.9981], ["S", 0.1195, 0.5515, 0.1219], ["Mo", 0.4527, 0.3847, 0.0598], ["S", 0.1198, 0.0515, 0.9985], ["S", 0.12, 0.0531, 0.1229], ["Mo", 0.6193, 0.7178, 0.0608], ["S", 0.2859, 0.3846, 0.9977], ["S", 0.2872, 0.3849, 0.1219], ["Mo", 0.7847, 0.0503, 0.0613], ["S", 0.4536, 0.7197, 0.9987], ["S", 0.4519, 0.7164, 0.123], ["Mo", 0.6189, 0.2186, 0.062], ["S", 0.2865, 0.8852, 0.9989], ["S", 0.2847, 0.8845, 0.1229], ["Mo", 0.7864, 0.5519, 0.0607], ["S", 0.454, 0.2176, 0.9988], ["S", 0.452, 0.2199, 0.123], ["Mo", 0.9529, 0.8847, 0.0612], ["S", 0.6202, 0.552, 0.9982], ["S", 0.6187, 0.5506, 0.1225], ["Mo", 0.9522, 0.3843, 0.0604], ["S", 0.6169, 0.0523, 0.0008], ["S", 0.6188, 0.0511, 0.1242], ["O", 0.3718, 0.3875, 0.716], ["O", 0.9531, 0.693, 0.8637], ["O", 0.742, 0.5314, 0.5755], ["O", 0.9224, 0.3358, 0.3977], ["Al", 0.8986, 0.5389, 0.6018], ["Ga", 0.2497, 0.9326, 0.4717], ["Ga", 0.6143, 0.7717, 0.4812], ["O", 0.6458, 0.4683, 0.6855], ["Ga", 0.1075, 0.8209, 0.8281], ["O", 0.377, 0.2313, 0.8746], ["O", 0.1277, 0.3675, 0.2188], ["Al", 0.9378, 0.0356, 0.5322], ["Al", 0.7913, 0.7121, 0.5664], ["O", 0.3816, 0.5321, 0.301], ["O", 0.8442, 0.9689, 0.3636], ["O", 0.8946, 0.6686, 0.655], ["Al", 0.7372, 0.664, 0.6808], ["O", 0.9342, 0.6035, 0.4832], ["O", 0.0533, 0.1331, 0.7569], ["Ga", 0.1955, 0.4216, 0.2847], ["O", 0.1724, 0.9039, 0.655], ["Ga", 0.4988, 0.7446, 0.3059], ["O", 0.1735, 0.4334, 0.6262], ["Ga", 0.0054, 0.3167, 0.4584], ["O", 0.8076, 0.9236, 0.4786], ["O", 0.4597, 0.1719, 0.6564], ["O", 0.5811, 0.8762, 0.7944], ["Ga", 0.151, 0.946, 0.3517], ["O", 0.4155, 0.0583, 0.4397], ["O", 0.485, 0.626, 0.4409], ["Al", 0.727, 0.2309, 0.3683], ["O", 0.1149, 0.2652, 0.8503], ["O", 0.7983, 0.4201, 0.3356], ["O", 0.1418, 0.4839, 0.4848], ["Ga", 0.2186, 0.2037, 0.7183], ["O", 0.0534, 0.8336, 0.7585], ["O", 0.4026, 0.708, 0.6404], ["O", 0.6935, 0.3705, 0.8303], ["O", 0.7123, 0.9892, 0.9076], ["Al", 0.067, 0.5902, 0.5158], ["Al", 0.3298, 0.0231, 0.6915], ["Al", 0.4559, 0.5454, 0.753], ["O", 0.0668, 0.6835, 0.5785], ["O", 0.8791, 0.5533, 0.7537], ["Ga", 0.0496, 0.7407, 0.6977], ["O", 0.6433, 0.2975, 0.4171], ["O", 0.5153, 0.8895, 0.2686], ["Ga", 0.0614, 0.4414, 0.6835], ["O", 0.0894, 0.4119, 0.7579], ["Al", 0.4634, 0.2044, 0.3873], ["Ga", 0.1252, 0.8769, 0.5825], ["O", 0.9609, 0.2401, 0.6754], ["O", 0.3967, 0.0811, 0.2381], ["O", 0.2723, 0.1372, 0.3722], ["Ga", 0.6966, 0.4684, 0.3815], ["Ga", 0.2293, 0.7058, 0.3468], ["Ga", 0.8752, 0.5373, 0.8248], ["O", 0.1179, 0.5278, 0.3099], ["O", 0.2657, 0.8826, 0.3256], ["O", 0.101, 0.2415, 0.3202], ["Al", 0.7755, 0.4302, 0.7069], ["O", 0.2282, 0.0231, 0.5309], ["O", 0.8861, 0.1833, 0.5089], ["Ga", 0.3866, 0.8033, 0.5429], ["O", 0.0924, 0.9821, 0.8371], ["Ga", 0.075, 0.2306, 0.6176], ["O", 0.5069, 0.3983, 0.3732], ["Ga", 0.4611, 0.3457, 0.6575], ["Al", 0.3223, 0.5059, 0.4764], ["O", 0.3856, 0.9056, 0.7186], ["O", 0.1048, 0.8934, 0.425], ["O", 0.0611, 0.6411, 0.3829], ["Al", 0.8403, 0.041, 0.4248], ["O", 0.9528, 0.8721, 0.5569], ["O", 0.4918, 0.4979, 0.8152], ["Ga", 0.5782, 0.063, 0.4651], ["O", 0.9258, 0.4276, 0.5548], ["O", 0.8223, 0.9112, 0.8015], ["Al", 0.6978, 0.8569, 0.7471], ["O", 0.2521, 0.7761, 0.8171], ["Al", 0.0125, 0.2505, 0.7933], ["Ga", 0.1787, 0.2362, 0.385], ["O", 0.8693, 0.9929, 0.2467], ["Ga", 0.9184, 0.0978, 0.3053], ["O", 0.5274, 0.0879, 0.8177], ["Ga", 0.4424, 0.9984, 0.2902], ["O", 0.2048, 0.1892, 0.646], ["O", 0.9828, 0.86, 0.32], ["Ga", 0.7679, 0.1658, 0.6774], ["O", 0.3684, 0.6227, 0.5396], ["O", 0.7048, 0.182, 0.6124], ["O", 0.1136, 0.1829, 0.5467], ["O", 0.8046, 0.1809, 0.3096], ["O", 0.3941, 0.7283, 0.3662], ["O", 0.6153, 0.6779, 0.7264], ["O", 0.706, 0.9778, 0.695], ["O", 0.6319, 0.1812, 0.5214], ["O", 0.2721, 0.4155, 0.409], ["O", 0.7157, 0.2554, 0.7296], ["O", 0.5424, 0.1415, 0.3391], ["O", 0.8626, 0.8656, 0.7088], ["O", 0.0207, 0.4918, 0.8427], ["O", 0.2931, 0.1023, 0.7444], ["O", 0.4571, 0.4766, 0.6107], ["O", 0.3556, 0.6356, 0.7526], ["O", 0.1479, 0.6422, 0.6998], ["O", 0.6504, 0.6547, 0.5215], ["Al", 0.3504, 0.5552, 0.6059], ["O", 0.8013, 0.6633, 0.3933], ["Ga", 0.1974, 0.5795, 0.7997], ["O", 0.7165, 0.7497, 0.6228], ["O", 0.3668, 0.3816, 0.5071], ["Al", 0.9826, 0.9468, 0.7707], ["Ga", 0.2004, 0.1623, 0.8546], ["Ga", 0.5192, 0.3596, 0.8373], ["Al", 0.9723, 0.4748, 0.3524], ["Ga", 0.4331, 0.9145, 0.7913], ["Ga", 0.9694, 0.7057, 0.4262], ["O", 0.829, 0.1786, 0.8102], ["O", 0.6307, 0.7042, 0.3336], ["Al", 0.6895, 0.2175, 0.7987], ["Ga", 0.7343, 0.9896, 0.8388], ["Ga", 0.8093, 0.9299, 0.6483], ["Al", 0.8135, 0.7971, 0.3461], ["Al", 0.3349, 0.7319, 0.697], ["Al", 0.2861, 0.21, 0.5393], ["O", 0.3942, 0.9429, 0.584], ["Ga", 0.4508, 0.5374, 0.3722], ["O", 0.8885, 0.0605, 0.5979], ["Al", 0.7997, 0.2486, 0.5504], ["O", 0.2333, 0.7663, 0.4967], ["O", 0.5419, 0.8894, 0.4968], ["O", 0.2779, 0.5257, 0.8583], ["O", 0.8955, 0.4381, 0.6589], ["Ga", 0.5182, 0.1334, 0.5865], ["O", 0.7075, 0.0858, 0.4143], ["O", 0.4603, 0.2655, 0.5647], ["O", 0.0266, 0.1649, 0.4322], ["Ga", 0.5471, 0.4635, 0.5474], ["H", 0.9377, 0.9653, 0.2385], ["H", 0.0784, 0.4159, 0.2089], ["H", 0.7422, 0.1483, 0.2793], ["H", 0.3397, 0.014, 0.2114], ["H", 0.2117, 0.4182, 0.8618], ["H", 0.0431, 0.5211, 0.8795], ["H", 0.7921, 0.0683, 0.924], ["H", 0.3703, 0.5346, 0.851]]}, "definitions": "The barrier for holes is the channel's valence edge less the insulator's, and that for electrons is the insulator's conduction edge less the channel's. By our own rule, the glass's valence edge passes over one filled level for every 20 anions, which in oxides usually puts it 0.2 to 0.7 eV under the highest, and with nitrogen can put it further. Its conduction edge passes over up to as many empty levels that are spread over fewer than ten atoms.", "run_times": ["r²SCAN and HSE06 on the channel in our DFT code, 2 runs (3 to 12 atoms): 8 to 30 s each on 16 vCPUs (AMD EPYC, Intel Xeon).", "melt, quench and vibrations of the glass with PET-MAD, 6 runs (125 atoms): 1,431 to 3,516 s each on 4 vCPUs (AMD EPYC, Intel Xeon).", "r²SCAN relaxation of the glass in our DFT code, 6 runs (125 atoms): 185 to 654 s each on 16 vCPUs (AMD EPYC, Intel Xeon).", "levels of the glass in our DFT code, once with HSE06 and twice with dielectric-dependent PBE0, 6 runs (125 atoms): 289 to 630 s each on 16 vCPUs (AMD EPYC, Intel Xeon).", "melt and quench of the film with PET-MAD, 16 runs (147 atoms): 2,215 to 3,009 s each on 4 vCPUs (AMD EPYC).", "relaxation of the sheet on the film with PET-MAD and D3, 16 runs (183 atoms): 546 to 911 s each on 4 vCPUs (AMD EPYC).", "r²SCAN+rVV10 relaxation of the stack in our DFT code, 16 runs (183 atoms): 69 to 355 s each on 16 vCPUs (AMD EPYC, Intel Xeon)."]}